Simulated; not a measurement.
{"formula": "NaBaPdH3", "space_group": "P6_3/mmc", "property": "Seebeck coefficient against doping and temperature", "of": {"carriers": "electrons"}, "method": {"name": "Boltzmann equation at a constant relaxation time, on r²SCAN's bands with spin–orbit coupling", "program": "The DFT code and BoltzTraP2 26.3.1", "known_error": "In our only tests with gaps over 1 eV in r²SCAN, on three oxides and TiCoSb, whose gaps reach 2.2 eV, it fell short of all 14 measured coefficients, typically by a third."}, "notes": ["BoltzTraP2 interpolated the bands from 406 k-points that symmetry leaves distinct, and misses further points near the edges by about 2 meV.", "Each mass is that of one parabolic band with as many electrons and the same conductivity or Seebeck coefficient.", "The values without an axis are for grains of all orientations side by side.", "While one sign of carrier conducts, the coefficient depends on how the relaxation time changes with energy, and not on its length. The second set of values has scattering in proportion to the density of states, which in doped crystals missed measurements by more, nearly always falling short, and sometimes had the wrong sign.", "Doping only moves the Fermi level in the static crystal's bands, which is crude at 10²¹ per cm³. Phonon drag and polarons are left out, and whether the crystal can be so doped or so heated isn't calculated.", "The remaining notes are on the crystal's structure and ground state.", "The gap in r²SCAN is typically 20 to 30% too narrow, by our tests."], "caution": "Some of these results are doubtful; see the notes after them.", "values": {"net_doping_per_cm3": [1e+18, 1e+19, 1e+20, 1e+21], "seebeck_coefficient_microvolt_per_K": {"300 K": [-610, -412, -224, -89], "600 K": [-716, -518, -322, -146], "900 K": [-763, -565, -367, -176]}, "seebeck_coefficient_with_scattering_by_density_of_states_microvolt_per_K": {"300 K": [-540, -342, -156, -37], "600 K": [-647, -449, -257, -109], "900 K": [-718, -520, -325, -156]}, "seebeck_coefficient_by_axis_microvolt_per_K": {"a": {"300 K": [-594, -397, -208, -55], "600 K": [-677, -479, -283, -99], "900 K": [-719, -521, -323, -131]}, "c": {"300 K": [-618, -421, -233, -102], "600 K": [-731, -533, -338, -159], "900 K": [-776, -578, -381, -187]}}, "conductivity_over_relaxation_time_1e18_per_ohm_m_s": {"300 K": [0.053, 0.52, 5.1, 43], "600 K": [0.044, 0.44, 4.3, 39], "900 K": [0.039, 0.39, 3.8, 36]}, "conductivity_over_relaxation_time_by_axis_1e18_per_ohm_m_s": {"a": {"300 K": [0.028, 0.28, 2.7, 17], "600 K": [0.019, 0.19, 1.8, 13], "900 K": [0.014, 0.14, 1.3, 10]}, "c": {"300 K": [0.1, 1.0, 10, 93], "600 K": [0.094, 0.94, 9.4, 90], "900 K": [0.089, 0.89, 8.8, 86]}}, "undoped_seebeck_coefficient_microvolt_per_K": {"900 K": -378}, "undoped_seebeck_coefficient_with_scattering_by_density_of_states_microvolt_per_K": {"900 K": -114}, "undoped_seebeck_coefficient_by_axis_microvolt_per_K": {"a": {"900 K": 310}, "c": {"900 K": -873}}, "undoped_conductivity_over_relaxation_time_1e18_per_ohm_m_s": {"900 K": 0.00023}, "undoped_conductivity_over_relaxation_time_by_axis_1e18_per_ohm_m_s": {"a": {"900 K": 0.00014}, "c": {"900 K": 0.00039}}, "undoped_carriers_of_each_sign_per_cm3": {"900 K": 3800000000000000.0}, "fermi_level_above_the_conduction_band_bottom_eV": {"300 K": [-0.12, -0.06, 0.01, 0.12], "600 K": [-0.3, -0.18, -0.06, 0.1], "900 K": [-0.51, -0.33, -0.14, 0.06]}, "conductivity_mass_in_electron_masses": {"300 K": [0.54, 0.54, 0.55, 0.66], "600 K": [0.64, 0.64, 0.65, 0.73], "900 K": [0.73, 0.73, 0.73, 0.79]}, "seebeck_mass_in_electron_masses": {"300 K": [2.5, 2.5, 2.5, 3.1], "600 K": [2.8, 2.8, 2.8, 2.9], "900 K": [2.7, 2.7, 2.7, 2.6]}, "highest_power_factor_over_relaxation_time_1e10_W_per_m_K2_s": {"300 K": 34, "600 K": 82, "900 K": 110}, "doping_at_that_power_factor_per_cm3": {"300 K": 7e+20, "600 K": 9e+20, "900 K": 1e+21}, "seebeck_coefficient_at_that_power_factor_microvolt_per_K": {"300 K": -108, "600 K": -156, "900 K": -176}, "gap_of_these_bands_eV": 1.84}, "structure": {"cell": {"a": 6.066, "c": 6.055}, "sites": [["Na", "2a", 0, 0, 0], ["Ba", "2c", "1/3", "2/3", 0.25], ["Pd", "2d", "1/3", "2/3", 0.75], ["H", "6h", 0.8312, 0.6624, 0.25]], "relaxed_in": "r²SCAN", "starting_structure": "a calculated one from the Materials Project"}, "ground_state": {"method": "r²SCAN", "program": "dft", "energy_above_hull_meV_per_atom": 0, "magnetic_order": "none"}, "notes_on_the_results": {"notes": ["The bands have a gap of 1.84 eV, against a gap of 1.84 eV without spin–orbit coupling.", "Within 0.3 eV of their bottom, the conduction bands have minima at a point near k = (0.5, 0, 0.43) (6 valleys) and at a point near k = (0, 0, 0.37) (2 valleys, 0.03 eV higher). Here k is in the reciprocal axes of the conventional cell. Valleys with a barrier of under 15 meV between them count as one.", "The undoped values hang on the gap, and the coefficient above all on the assumption that electrons and holes have the same relaxation time. At 900 K they hold only for a perfect crystal, since a real one's defects can outnumber so few carriers. At 900 K the coefficient can be tens of μV/K off, since the sums count no state over 18 kT from the Fermi level. At 300 and 600 K the gap is too wide for the sums to give them.", "The highest power factor is sought among the dopings of 10¹⁷ to 10²¹ per cm³ that give the coefficient the carriers' own sign, and leave the Fermi level within 0.5 eV of the gap. At 900 K it is still rising at one of those limits."]}, "run_times": {"this_property": ["r²SCAN+SOC single point with band energies, 4 runs (12 atoms, 4×4×4 k-mesh): from 7 s (bands at 28 k-points) to 26 s (bands at 141 k-points) on 16 vCPUs, summing to 64 s.", "BoltzTraP2, band interpolation and Boltzmann transport (12 atoms, 7 bands, 406 irreducible k-points): 13 s on 4 vCPUs (Intel Xeon).", "BoltzTraP2, band interpolation and search for valleys (12 atoms, 7 bands, 406 irreducible k-points): 10 s on 4 vCPUs (Intel Xeon).", "Together these used 19 vCPU-minutes."]}}